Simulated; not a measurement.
{"molecule": "Ge(dmamp)2", "what": "The cross section and rate for the ionisation of bis(1-dimethylamino-2-methyl-2-propoxo)germanium by electrons, with its polarisability, in the gas", "formula": "C12H28GeN2O2", "ligands": {"dmamp": "1-dimethylamino-2-methyl-2-propoxo"}, "about": "Each species is calculated as one molecule in vacuum, in its lowest form found. Molecules are chosen to fill series, and some have never been made.", "series": ["The ions of M(dmamp)2, in the gas", "The ions of Ge(dmamp)X, in the gas", "The ions of GeX2, in the gas", "The ions of GeF₂₋ₙ(dmamp)ₙ, in the gas", "The ions of Ge(NH2)₂₋ₙ(dmamp)ₙ, in the gas", "The ions of Ge(OH)₂₋ₙ(dmamp)ₙ, in the gas"], "method": {"structure": "The lowest form found of the neutral, a singlet, from starts that the learned potential OrbMol-v2 proposed. It was relaxed in ωB97X-D3(BJ), in PySCF.", "cross_section": "The binary-encounter-Bethe (BEB) model of Kim and Rudd (Phys. Rev. A 50, 3954), a formula with no fitted constant, on the binding and kinetic energies of Hartree–Fock orbitals from PySCF 2.15.1. Those are in def2-TZVP. The level with the largest share (95%) of the orbital that ωB97X-D3(BJ)'s ion lacks is moved to ωB97M-V's vertical ionisation energy, as is any that lies above that, and the others keep Hartree–Fock's energies, which are often too deep. The rates depend strongly on those levels, so they're rougher than the peak. It's the total over all the ions that a collision gives, but leaves out excitation followed by autoionisation. Orbitals of like energies are listed together. Atoms beyond Ne have that basis uncontracted, and SBKJC core potentials, after Huo and Kim (Chem. Phys. Lett. 319, 576). Ionisation from those cores is left out.", "on_G₀W₀'s_levels": "The same sum, on ωB97X-D3(BJ)'s orbitals in that basis, with their binding energies from PySCF's G₀W₀ (density-fitted, by analytic continuation), and with no level moved. Each estimates a band of the photoelectron spectrum, without spin–orbit coupling, though beyond about 20 eV a real band often breaks up into satellites. Levels that DFT puts deeper than 40 eV only keep DFT's energies, and are marked so. A level's make-up is Löwdin's, in the free atoms' orbitals.", "dipole_and_polarisability": "ωB97M-V without its VV10 term, in PySCF, with all electrons in x2c-TZVPPall and diffuse functions. The polarisability is the electronic part alone, from the dipole in small static fields."}, "checks_against_measurements": ["On 13 measured peak cross sections of main-group molecules (etchants, CO2 and halides of Si, Ga, Ge and Sn), BEB on Hartree–Fock's levels is off by a mean of 1.54 Å² (20.6%), and it misses the limits that were set beforehand (20% in values, 50% in their differences, and 85% of those with the right sign). Its mean signed error is -9.8%, and its largest is 3.71 Å². Its differences between related molecules are 38% off, and 10 of the 11 that are clearly not zero have the right sign. On those 13, BEB on G₀W₀'s levels is off by 22.7%, and misses the limits too. On 7 more (alcohols, oxides of nitrogen and C2H2), which are too few to judge, the two are off by 12.5% and 20.6%, or 16.1% and 19.5% with a rough value for SiMe4.", "The rates, and the cross sections away from the peak, aren't checked.", "On 240 measured photoelectron bands up to 20 eV, of 50 small closed-shell molecules with no metal (matched in order), G₀W₀ is off by a mean of 0.24 eV (1.6%) and at most 1.0 eV, which passes the limit of 3% that was set beforehand. On 58 measured first bands of closed shells, many with heavy atoms, G₀W₀ is off by a mean of 0.15 eV (1.3%) and at most 0.5 eV, which passes the limit of 3% that was set beforehand. Radicals' aren't checked.", "On 16 measured polarisabilities (of hydrides, halides, three metallocenes and OsO4), ωB97M-V is off by a mean of 0.31 Å³ (3.6%), which passes the limit of 6% that was set beforehand, as do its trends. It had no case like this one, so this counts as unchecked."], "vertical_ionisation_energy_eV": {"ωB97M-V": 7.19, "PBE0-D3(BJ)": 6.87, "r²SCAN-D4": 6.71, "B2GP-PLYP-D3(BJ)": 7.01}, "Hartree–Fock_orbitals_[binding_eV,kinetic_eV,electrons]": [[7.9, 31.6, 2, "moved to the ionisation energy"], [10.2, 49.6, 2], [10.7, 53.1, 2], [11.0, 46.7, 4], [11.4, 48.8, 2], [12.0, 39.9, 2], [13.1, 38.4, 6], [13.3, 41.9, 2], [13.5, 34.2, 4], [13.7, 39.1, 2], [14.1, 31.8, 4], [14.4, 29.1, 4], [14.8, 30.1, 6], [15.1, 29.5, 4], [15.7, 32.1, 6], [16.1, 31.0, 4], [16.5, 31.4, 2], [17.5, 31.2, 8], [18.1, 28.8, 2], [18.9, 31.0, 2], [20.3, 39.6, 4], [22.3, 38.6, 4], [25.1, 35.1, 4], [25.8, 36.9, 6], [26.2, 36.7, 2], [28.2, 41.1, 4], [33.6, 49.7, 4], [35.3, 62.7, 4], [305.7, 436.0, 24], [423.8, 601.9, 4], [557.6, 794.4, 4]], "BEB_cross_section_Å²": {"8 eV": 0.236, "10 eV": 0.827, "12 eV": 1.83, "15 eV": 4.81, "20 eV": 13.3, "30 eV": 26.8, "50 eV": 38.6, "70 eV": 41.5, "100 eV": 40.8, "200 eV": 32.7, "500 eV": 19.3, "1000 eV": 11.7}, "its_peak": {"eV": 78, "Å²": 41.6}, "BEB_rate_coefficient_for_Maxwellian_electrons_m³_per_s": {"kT = 2 eV": {"value": 1.3e-15, "with_the_methods'_highest_and_lowest_ionisation_energies": [1.3e-15, 1.6e-15]}, "kT = 3 eV": {"value": 8.2e-15, "with_the_methods'_highest_and_lowest_ionisation_energies": [8.2e-15, 9.3e-15]}, "kT = 5 eV": {"value": 5.1e-14, "with_the_methods'_highest_and_lowest_ionisation_energies": [5.1e-14, 5.3e-14]}, "kT = 10 eV": {"value": 2.7e-13, "with_the_methods'_highest_and_lowest_ionisation_energies": [2.7e-13, 2.8e-13]}}, "on_G₀W₀'s_levels": {"G₀W₀_levels_[binding_eV,kinetic_eV,electrons,make-up]": [[7.3, 37.2, 2, "25% Ge 4p, 23% Ge 4s"], [8.7, 57.8, 2, "61% O 2p"], [9.1, 54.0, 2, "46% O 2p, 26% N 2p"], [9.4, 53.5, 2, "46% O 2p, 26% N 2p"], [9.8, 50.8, 2, "49% O 2p, 28% C 2p"], [9.9, 44.3, 2, "25% N 2p, 25% C 2p"], [10.9, 41.5, 2, "38% C 2p, 21% O 2p"], [12.0, 37.6, 6, "54% C 2p, 27% H 1s"], [12.0, 42.1, 2, "48% C 2p, 24% O 2p"], [12.6, 34.3, 4, "52% C 2p, 34% H 1s"], [12.6, 40.0, 2, "45% C 2p, 25% H 1s"], [13.1, 32.5, 4, "55% C 2p, 36% H 1s"], [13.5, 29.4, 6, "55% C 2p, 34% H 1s"], [13.8, 31.1, 6, "57% C 2p, 30% H 1s"], [14.2, 30.2, 4, "58% C 2p, 30% H 1s"], [14.6, 31.7, 6, "56% C 2p, 26% H 1s"], [15.0, 30.8, 4, "57% C 2p, 22% H 1s"], [16.0, 32.0, 8, "51% C 2p, 20% H 1s"], [16.4, 29.3, 2, "49% C 2p, 20% H 1s"], [16.9, 31.7, 2, "45% C 2p"], [17.8, 40.9, 2, "31% C 2p"], [18.1, 38.4, 2, "25% O 2p, 21% C 2p"], [19.8, 39.4, 4, "31% H 1s, 26% C 2p"], [22.0, 35.9, 4, "47% C 2s, 32% H 1s"], [22.6, 37.9, 6, "46% C 2s, 27% H 1s"], [23.1, 37.8, 2, "46% C 2s, 30% H 1s"], [24.2, 42.8, 4, "48% C 2s"], [28.4, 53.8, 4, "34% N 2s, 21% C 2s"], [29.4, 58.2, 4, "42% O 2s, 22% C 2s"], [279.8, 435.5, 24, "99% C 1s", "DFT's"], [392.7, 601.4, 4, "100% N 1s", "DFT's"], [521.3, 793.8, 4, "100% O 1s", "DFT's"]], "BEB_cross_section_Å²": {"8 eV": 0.161, "10 eV": 1.04, "12 eV": 2.75, "15 eV": 7.48, "20 eV": 18.1, "30 eV": 33.4, "50 eV": 45.9, "70 eV": 48.5, "100 eV": 47.1, "200 eV": 37.3, "500 eV": 21.8, "1000 eV": 13.2}, "its_peak": {"eV": 74, "Å²": 48.5}, "BEB_rate_coefficient_for_Maxwellian_electrons_m³_per_s": {"kT = 2 eV": 1.7e-15, "kT = 3 eV": 1.1e-14, "kT = 5 eV": 6.8e-14, "kT = 10 eV": 3.4e-13}, "agreement": "Its first level, at 7.34 eV, is 2% above ωB97M-V's vertical ionisation energy. Its peak is 17% above that on Hartree–Fock's levels, and its rate at kT = 3 eV is 39% above theirs."}, "in_ωB97M-V": {"dipole_moment_D": 0.96, "mean_polarisability_Å³": 30.6}, "atoms_in_ωB97X-D3(BJ)_Å": "Ge 0.000 0.000 0.000; O -0.577 -0.669 1.620; C -1.849 -0.348 2.147; C -2.831 -1.494 1.869; C -1.702 -0.171 3.665; C -2.396 0.947 1.470; N -1.327 1.712 0.814; C -0.489 2.454 1.758; C -1.849 2.591 -0.233; H -2.884 -1.673 0.786; H -3.843 -1.255 2.240; H -2.490 -2.412 2.371; H -1.271 -1.087 4.098; H -1.034 0.666 3.914; H -2.680 0.013 4.140; H -2.933 1.580 2.202; H -3.100 0.665 0.678; H -1.085 3.179 2.343; H 0.005 1.752 2.440; H 0.289 2.995 1.201; H -2.395 1.983 -0.965; H -1.007 3.082 -0.744; H -2.515 3.371 0.183; O -1.522 -0.352 -1.025; C -1.423 -1.240 -2.116; C -2.842 -1.504 -2.632; C -0.589 -0.606 -3.241; C -0.840 -2.582 -1.608; N 0.352 -2.402 -0.776; C 1.606 -2.499 -1.517; C 0.376 -3.301 0.375; H -3.294 -0.561 -2.974; H -3.470 -1.914 -1.826; H -2.840 -2.216 -3.475; H -1.117 0.283 -3.622; H 0.390 -0.268 -2.873; H -0.432 -1.303 -4.081; H -0.645 -3.274 -2.450; H -1.615 -3.042 -0.979; H 1.600 -1.822 -2.378; H 2.440 -2.205 -0.862; H 1.786 -3.530 -1.882; H 0.461 -4.363 0.067; H 1.233 -3.048 1.016; H -0.532 -3.158 0.972", "run_times": ["ωB97X-D3(BJ) relaxations of a neutral species, with its vibrations, and its single points in four functionals and with spin–orbit coupling, and its ions at that structure, its Hartree–Fock orbitals and its dipole in small fields, in PySCF (45 atoms): 3,828 s on 32 vCPUs (AMD EPYC).", "ωB97X-D3(BJ) single points of a neutral and its cation, with the neutral's Hartree–Fock orbitals and G0W0 levels, in PySCF (45 atoms): 1,825 s on 32 vCPUs (Intel Xeon)."]}